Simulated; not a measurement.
{"step": "cyclo[CH2CH2CHCHCH]* → CpH* + H*", "abbreviations": {"CpH": "cyclopentadiene, C5H6"}, "face": "Ni(111)", "about": "Part of a network of reactions for the thermal atomic layer deposition of Ni on itself. The slab was cut from the crystal at rev-vdW-DF2's lattice (a = 3.497 Å), and is 6.1 Å thick, with its lowest 50% of atoms held. It's a magnet in rev-vdW-DF2, with up to 0.7 μB on an atom, and the learned potentials that proposed its structures take no spin. In rev-vdW-DF2's tests of this slab with Cl, CO and an adatom, a finer k-mesh than the energies' moved an energy of adsorption by up to 0.01 eV (0.8%), a wider cell (where the site was the same) by 0.007 eV (0.4%), and more held layers by 0.01 eV (0.6%), where the percentages are of those energies' mean size. r²SCAN+rVV10 makes the clean slab a stronger magnet than rev-vdW-DF2 does (0.81 μB an atom against 0.65), and can stand apart on it: counted from CH₄ and H₂, it puts a C atom 0.48 eV higher, against at most 0.13 on the pure metals without spin.", "method": "Plane-wave PAW DFT in our DFT code. rev-vdW-DF2 made the structures and vibrations, from starts that learned potentials proposed, and r²SCAN+rVV10, optB88-vdW and RPBE are single points on those structures. optB88-vdW is close kin to rev-vdW-DF2, so their agreement shows little, and RPBE has no dispersion, so it binds large fragments too weakly. A star marks what is adsorbed. Each fragment is alone in its cell on a clean face, where a film that grows is crowded and rough. Energies are electronic, with no zero-point energy unless they say so. The slab is Ni64, with its lowest 32 atoms held, in a cell of 0.85 nm² by 22.5 Å, with a dipole correction. Its k-mesh is 2×2 shifted for structures and 3×3 shifted for energies, which are extrapolated from a Gaussian smearing of 0.2 eV. Each energy had a search for lower electronic states. rev-vdW-DF2's also tested for a magnet, and the other methods have spin only where it found one. Wavenumbers are with the slab held still, so by the reduced mass the stretch of a bond to one of its atoms is too low, by up to about half where that atom is much the lighter. Reactants and products are each at their lowest found, and apart, from runs that aren't among those timed here. Atoms count as bonded within 1.22 times the sum of their covalent radii plus 0.1 Å, and hollows of different stacking aren't told apart.", "search": "The learned potential PET-MAD began 18 scans and 40 guesses with the bonds half made, and refined the lowest, which it also tried at 24 other places. Another learned potential climbed from 32 copies of the lowest tops. DFT tried 3 of the lowest paths, and a lower one may exist. Moves between sites and conformers are taken to be faster than the step. One calculator jumped between all these structures, which is the likely cause of any warning on its trajectory's energy.", "known_errors": ["Against 15 barriers of small molecules on Ru, Rh, Ir and NiAl, derived from measurements (three are those of functionals that match molecular beams, one of them RPBE), the mean absolute error was 0.41 eV (46% of the mean size) in rev-vdW-DF2, 0.50 (55%) in r²SCAN+rVV10, 0.35 (39%) in optB88-vdW and 0.16 (18%) in RPBE. On average rev-vdW-DF2 put the 7 from the gas 0.56 eV (77%) too low, the 5 splittings on the surface 0.29 eV (31%) too low and the 3 recombinations 0.28 eV (22%) too high. In rev-vdW-DF2, 29 differences between them of over 0.2 eV (0.87 on average) were 58% off, and 86% had the right sign. So rev-vdW-DF2 missed our pass mark (0.2 eV and 25%, with differences under 50% off and 85% right in sign). RPBE met it. Trends between faces are barely tested. No measured case had a halogen, a precursor or a large ligand, or was on Mo or a silicide.", "A random 162 steps were searched again on PET-MAD alone, about three times as hard and from another seed. In rev-vdW-DF2 its top was over 0.1 eV lower (about 14% of a typical barrier) in 24, and that much higher in 11. Only 10 of the lower ones were converged saddles that lead to the products, and those were at most 0.5 eV lower.", "As a test of the program alone, VASP made r²SCAN+rVV10 single points on the same structures for 1099 steps of smaller fragments without spin. Its barriers differed from our DFT code's by a mean 0.004 eV (0.6% of their mean size), and by at most 0.03."], "outcome": "The top is a saddle that was converged on DFT's forces, with a negative curvature along its mode. DFT relaxations from its two sides gave the structures before and after it. Those could stop at 0.05 eV/Å, so either may be a shelf and no true minimum.", "top_above_the_reactants_eV": {"rev-vdW-DF2": 0.33, "r²SCAN+rVV10": 0.39, "optB88-vdW": 0.42, "RPBE": 0.5, "range": "0.17 eV, 41% of their mean size (0.09 eV without RPBE)"}, "reaction_energy_eV": {"rev-vdW-DF2": -0.3, "r²SCAN+rVV10": -0.26, "optB88-vdW": -0.23, "RPBE": -0.08, "range": "0.22 eV, 101% of their mean size (0.07 eV without RPBE)", "signs": "agree"}, "rates": {"about": "By transition-state theory, at kT/h over the highest in free energy of the top and the two sides, with no tunnelling, diffusion or count of equivalent paths. Where two fragments meet, a constant is per site, and is to be multiplied by both coverages. The adsorbate's atoms vibrate harmonically on a rigid slab, with imaginary modes and those under 50 cm⁻¹ raised to that, which understates the entropy of what is loosely bound.", "°C": [200, 300, 400], "forward": {"rev-vdW-DF2_zero_point_change_to_the_top_eV": -0.13, "rev-vdW-DF2_prefactor_over_the_top_at_300_°C_per_s": "2.9e+12", "log10_rate_constant_per_s": {"rev-vdW-DF2": [10.3, 10.7, 11.0], "r²SCAN+rVV10": [9.7, 10.2, 10.6], "optB88-vdW": [9.3, 9.9, 10.4], "RPBE": [8.5, 9.2, 9.8], "range": [1.8, 1.5, 1.2], "range_without_RPBE": [1.0, 0.8, 0.6]}}, "backward": {"rev-vdW-DF2_zero_point_change_to_the_top_eV": -0.01, "rev-vdW-DF2_prefactor_over_the_top_at_300_°C_per_s": "6.9e+12", "log10_rate_constant_per_s": {"rev-vdW-DF2": [6.2, 7.4, 8.2], "r²SCAN+rVV10": [6.0, 7.2, 8.1], "optB88-vdW": [6.0, 7.2, 8.1], "RPBE": [6.7, 7.8, 8.6], "range": [0.7, 0.6, 0.5], "range_without_RPBE": [0.2, 0.2, 0.1]}}}, "in_rev-vdW-DF2": {"apart": {"cyclo[CH2CH2CHCHCH]*": "C to 2 Ni; C to 1 Ni (×2)", "CpH*": "C to 1 Ni (×4)", "H*": "H to 3 Ni"}, "along_the_path": {"before": {"eV_against_the_top_on_the_structures_mesh": -0.34, "parting_C8–H9_Å": 1.12, "bonded": "C to 2 Ni; C to 1 Ni (×2)"}, "top": {"eV_against_the_top_on_the_structures_mesh": 0.0, "parting_C8–H9_Å": 1.42, "bonded": "C to 1 Ni (×4); H to 1 Ni"}, "after": {"eV_against_the_top_on_the_structures_mesh": -0.42, "parting_C8–H9_Å": 2.49, "bonded": "C to 2 Ni; C to 1 Ni (×3); H to 3 Ni"}}, "at_the_top": {"bonds_to_the_slab_Å": {"C1–Ni(s)": [1.99], "C3–Ni(s)": [2.0], "C8–Ni(s)": [2.1], "H9–Ni(s)": [1.62], "C11–Ni(s)": [2.12]}, "own_bonds_Å": {"C1–C3": 1.47, "C3–C5": 1.53, "C5–C8": 1.53, "C1–C11": 1.46, "C8–C11": 1.48}, "bader_charge_e": -0.28, "bader_charges_e": {"C1": -0.12, "C3": -0.11, "C5": 0.05, "C8": -0.09, "C11": -0.16}, "work_function_eV": {"clean": 5.33, "with_it": 4.17}, "d_band_centre_of_the_bonded_atoms_when_clean_eV": -1.46, "moment_of_the_cell_μB": {"clean": 41.45, "with_it": 39.93}, "largest_move_of_a_slab_atom_Å": 0.18, "wavenumbers_cm-1": "700i 85 97 110 237 287 369 461 560 615 699 733 744 842 874 897 914 934 963 1011 1017 1076 1126 1182 1221 1229 1288 1299 1410 1504 2863 2960 2995 3016 3030 3039", "structure_Å": "C1 0.00 0.00 1.97; H2 0.30 0.97 2.39; C3 0.83 -1.21 2.11; H4 1.82 -1.09 2.55; C5 -0.09 -2.26 2.75; H6 -0.07 -2.12 3.85; H7 0.18 -3.30 2.54; C8 -1.47 -1.86 2.25; H9 -1.68 -2.82 1.22; H10 -2.35 -2.19 2.81; C11 -1.40 -0.42 1.92; H12 -2.21 0.26 2.23; Ni(s) -0.23 0.55 0.07; Ni(s) 1.03 -1.58 0.16; Ni(s) -1.57 -1.59 0.17"}}, "run_times": ["a search for a fragment's poses with the learned potential PET-MAD (76 atoms): 643 s on 16 vCPUs (AMD EPYC).", "a search for a step's saddles with the learned potential PET-MAD (76 atoms): 1,295 s on 16 vCPUs (Intel Xeon).", "rev-vdW-DF2 search for a saddle and its ends in our DFT code, with the learned potential PET-MAD choosing the steps, 2 runs (76 atoms): 739 to 2,102 s each on 16 vCPUs (Intel Xeon).", "rev-vdW-DF2 relaxation of a slab in our DFT code (64 atoms): 78 s on 16 vCPUs (AMD EPYC).", "rev-vdW-DF2 single point on a slab in our DFT code, with a search for lower electronic states, 3 runs (64 to 76 atoms): 145 to 168 s each on 16 vCPUs (AMD EPYC, Intel Xeon).", "r²SCAN+rVV10 single point on a slab in our DFT code, with a search for lower electronic states, 2 runs (64 to 76 atoms): 386 to 550 s each on 16 vCPUs (AMD EPYC, Intel Xeon).", "optB88-vdW single point on a slab in our DFT code, with a search for lower electronic states, 2 runs (64 to 76 atoms): 158 to 168 s each on 16 vCPUs (AMD EPYC).", "RPBE single point on a slab in our DFT code, with a search for lower electronic states, 2 runs (64 to 76 atoms): 137 to 316 s each on 16 vCPUs (AMD EPYC, Intel Xeon).", "searches for saddles and their ends with a learned potential, and not DFT (76 atoms): 7 s on one shared H100.", "rev-vdW-DF2 force constants of an adsorbate by finite differences in our DFT code, 2 runs (76 atoms): 773 to 1,349 s each on 16 vCPUs (AMD EPYC, Intel Xeon)."]}